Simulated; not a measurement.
{"formula": "Ni5GaSe8", "space_group": "F-43m", "property": "relaxed structure and formation energy", "method": {"name": "r²SCAN", "program": "dft", "known_error": "On magnetic metals in our tests, it missed measured formation enthalpies by 0.08 eV per atom and volumes by 2% on average. Its competing phases and elements may have used any of our builds. Put on one zero, their energies agreed within 0.13 meV per atom in nine of ten, but about one magnetic run in fifty ended in another state."}, "notes": ["A learned potential took the relaxation's first steps, and DFT finished it. No distortion of lower symmetry was looked for, except any that an order of spins or orbitals brings, so the crystal may be unstable against one.", "The hull is built from a list of measured and predicted phases of these elements, in the same method. Most of those were relaxed by a learned potential and then loosely by DFT, which in a few left the potential's cell as it was.", "In our tests the cohesive energies of 22 transition metals missed by 0.4 eV per atom on average, and a compound carries its elements' errors in proportion.", "The states at the Fermi level are averaged over about 0.1 eV.", "A label such as Ni1 counts that element's sites, in the structure's order.", "The formation energy is relative to ferromagnetic fcc Ni, α-Ga and trigonal Se.", "Our list of phases has no other structure of this formula, so none was compared.", "Without a U, r²SCAN can turn an insulating sulfide or selenide with moments into a metal, as r²SCAN did GaV₄S₈ in our tests, though most such metals had no gap in HSE06 either.", "r²SCAN can give a metal moments that are too large, or that the real one lacks, and can choose the wrong order."], "structure": {"cell": {"a": 10.176}, "sites": [["Ni", "4a", 0, 0, 0], ["Ni", "16e", 0.6275, 0.6275, 0.6275], ["Ga", "4c", 0.25, 0.25, 0.25], ["Se", "16e", 0.3867, 0.3867, 0.3867], ["Se", "16e", 0.8668, 0.8668, 0.8668]], "relaxed_in": "r²SCAN", "before_relaxation": {"source": "a calculated one from the Alexandria database", "space_group": "F-43m", "cell": {"a": 10.194}, "sites": [["Ni", "4a", 0, 0, 0], ["Ni", "16e", 0.6277, 0.6277, 0.6277], ["Ga", "4c", 0.25, 0.25, 0.25], ["Se", "16e", 0.389, 0.389, 0.389], ["Se", "16e", 0.8656, 0.8656, 0.8656]]}}, "values": {"formation_energy_eV_per_atom": -0.395, "energy_above_hull_meV_per_atom": 36, "cohesive_energy_eV_per_atom": 3.7, "band_gap_eV": 0.0, "states_at_fermi_level_per_eV_per_atom": 0.35, "unenhanced_sommerfeld_coefficient_mJ_per_K2_per_mol_of_atoms": 0.82, "density_g_per_cm3": 6.27, "volume_Å3_per_atom": 18.82, "magnetic_order": "ferrimagnetic", "kind_of_order_is_decided_in_this_method": true, "net_moment_μB_per_formula_unit": 3.0, "dimensions_of_bonding": 3, "is_polar": false, "nearest_neighbours_Å": {"Ni–Se": 2.35, "Ga–Se": 2.41}, "neighbours": {"Ni1": "4 Se at 2.35 Å [NiSe₄ tetrahedron]", "Ni2": "6 Se (3 at 2.44 and 3 at 2.46 Å) [NiSe₆ octahedron, angles 83 to 95°]", "Ga": "4 Se at 2.41 Å [GaSe₄ tetrahedron]", "Se1": "1 Ga at 2.41 Å and 3 Ni at 2.46 Å", "Se2": "4 Ni (1 at 2.35 and 3 at 2.44 Å)"}, "shortest_distances_of_other_pairs_Å": {"Ni–Ni": 3.53}, "lowest_mixture_of_other_formulas": [{"formula": "Ni3Se4", "space_group": "Fd-3m", "share_of_atoms": 0.75, "formation_energy_eV_per_atom": -0.368, "structure_is_from": "the Materials Project"}, {"formula": "NiGa2Se4", "space_group": "P-3m1", "share_of_atoms": 0.25, "formation_energy_eV_per_atom": -0.619, "structure_is_from": "our own calculations"}], "energy_above_that_mixture_meV_per_atom": 36}, "notes_on_the_results": {"notes": ["Through its 4 Se, Ni1 shares corners with 12 Ni (Ni–Se–Ni 123°). Through its 6 Se, Ni2 shares edges with 6 Ni, and corners with 3 Ni (Ni–Se–Ni 123°) and 3 Ga. Through its 4 Se, Ga shares corners with 12 Ni."]}, "run_times": {"relaxation_and_ground_state": ["The learned potential PET-OMat, first guess at the structure, which DFT may not use (14 atoms): 8 s on 4 vCPUs (Intel Xeon).", "r²SCAN single point (14 atoms, 4×4×4 k-mesh, spin-polarised): 68 s on 4 vCPUs (Intel Xeon).", "r²SCAN relaxation (14 atoms, 6×6×6 k-mesh, spin-polarised, 5 steps): 26 s on 16 vCPUs (Intel Xeon).", "r²SCAN single point, 8 runs (14 atoms): from 6 s (5×5×5 k-mesh, light settings) to 59 s (5×5×5 k-mesh, spin-polarised, light settings) on 4 vCPUs, summing to 2.9 min.", "r²SCAN single point, 5 runs (28 atoms, 64 k-points, spin-polarised, light settings): 16 to 62 s each on 16 vCPUs, summing to 2.1 min.", "r²SCAN single point with band energies, 2 runs (14 atoms, 7×7×7 k-mesh, spin-polarised): 18 s (bands at 17 k-points) and 19 s (bands at 47 k-points) on 16 vCPUs (AMD EPYC).", "Together these used 68 vCPU-minutes."]}}